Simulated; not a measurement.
{"formula": "HgCd2O3", "space_group": "Imm2", "property": "Seebeck coefficient against doping and temperature", "of": {"carriers": "electrons"}, "method": {"name": "Boltzmann equation at a constant relaxation time, on r²SCAN's bands with spin–orbit coupling", "program": "The DFT code and BoltzTraP2 26.3.1", "known_error": "In our tests on six undoped semimetals at 300 K, it had the wrong sign in four, and missed the measured coefficients by 9 to 177 μV/K. In later tests with the DFT code on ScAs and WSi₂, whose bands overlap by over 1 eV, it had the right signs, and missed their small coefficients by up to 7 μV/K. In our tests on 18 doped crystals with gaps under 1 eV in r²SCAN, it missed 76 measured coefficients by 24 μV/K in the median, and nine in ten by under 100."}, "notes": ["BoltzTraP2 interpolated the bands from 262 k-points that symmetry leaves distinct, and misses further points near the edges by about 1 meV.", "The undoped values hang on the gap, and the coefficient above all on the assumption that electrons and holes have the same relaxation time.", "Each mass is that of one parabolic band with as many electrons and the same conductivity or Seebeck coefficient. Those are of the electrons alone, and count the undoped crystal's own among them.", "The values without an axis are for grains of all orientations side by side.", "While one sign of carrier conducts, the coefficient depends on how the relaxation time changes with energy, and not on its length. The second set of values has scattering in proportion to the density of states, which in doped crystals missed measurements by more, nearly always falling short, and sometimes had the wrong sign.", "Doping only moves the Fermi level in the static crystal's bands, which is crude at 10²¹ per cm³. Phonon drag and polarons are left out, and whether the crystal can be so doped or so heated isn't calculated.", "The remaining notes are on the crystal's structure and ground state.", "The ground state's two gaps alone don't show whether spin–orbit coupling has inverted the bands."], "caution": "Some of these results are doubtful; see the notes after them.", "values": {"net_doping_per_cm3": [1e+18, 1e+19, 1e+20, 1e+21], "seebeck_coefficient_microvolt_per_K": {"300 K": [-97, -122, -44, null], "600 K": [-65, -74, -81, null], "900 K": [-54, -58, -85, null]}, "seebeck_coefficient_with_scattering_by_density_of_states_microvolt_per_K": {"300 K": [-170, -140, -22, null], "600 K": [-114, -108, -50, null], "900 K": [-94, -91, -65, null]}, "seebeck_coefficient_by_axis_microvolt_per_K": {"a": {"300 K": [-92, -119, -44, null], "600 K": [-55, -66, -80, null], "900 K": [-42, -48, -80, null]}, "b": {"300 K": [-106, -125, -44, null], "600 K": [-73, -81, -81, null], "900 K": [-63, -67, -87, null]}, "c": {"300 K": [-93, -122, -45, null], "600 K": [-65, -75, -82, null], "900 K": [-56, -61, -86, null]}}, "conductivity_over_relaxation_time_1e18_per_ohm_m_s": {"300 K": [0.9, 1.2, 7.7, null], "600 K": [3.5, 3.7, 7.7, null], "900 K": [6.7, 6.9, 9.4, null]}, "conductivity_over_relaxation_time_by_axis_1e18_per_ohm_m_s": {"a": {"300 K": [0.93, 1.2, 7.6, null], "600 K": [3.5, 3.7, 7.7, null], "900 K": [6.9, 7.0, 9.4, null]}, "b": {"300 K": [0.93, 1.3, 7.8, null], "600 K": [3.5, 3.7, 7.9, null], "900 K": [6.7, 6.9, 9.5, null]}, "c": {"300 K": [0.85, 1.1, 7.5, null], "600 K": [3.4, 3.6, 7.6, null], "900 K": [6.6, 6.8, 9.2, null]}}, "undoped_seebeck_coefficient_microvolt_per_K": {"300 K": -92, "600 K": -64, "900 K": -53}, "undoped_seebeck_coefficient_with_scattering_by_density_of_states_microvolt_per_K": {"300 K": -173, "600 K": -115, "900 K": -94}, "undoped_seebeck_coefficient_by_axis_microvolt_per_K": {"a": {"300 K": -87, "600 K": -54, "900 K": -42}, "b": {"300 K": -102, "600 K": -73, "900 K": -63}, "c": {"300 K": -88, "600 K": -64, "900 K": -55}}, "undoped_conductivity_over_relaxation_time_1e18_per_ohm_m_s": {"300 K": 0.88, "600 K": 3.5, "900 K": 6.7}, "undoped_conductivity_over_relaxation_time_by_axis_1e18_per_ohm_m_s": {"a": {"300 K": 0.9, "600 K": 3.5, "900 K": 6.9}, "b": {"300 K": 0.9, "600 K": 3.5, "900 K": 6.7}, "c": {"300 K": 0.83, "600 K": 3.4, "900 K": 6.6}}, "undoped_carriers_of_each_sign_per_cm3": {"300 K": 9.7e+18, "600 K": 3.8e+19, "900 K": 7.8e+19}, "fermi_level_above_the_conduction_band_bottom_eV": {"300 K": [0.01, 0.03, 0.2, null], "600 K": [0.07, 0.08, 0.19, null], "900 K": [0.13, 0.13, 0.21, null]}, "conductivity_mass_in_electron_masses": {"300 K": [0.37, 0.36, 0.37, null], "600 K": [0.36, 0.36, 0.38, null], "900 K": [0.39, 0.39, 0.4, null]}, "seebeck_mass_in_electron_masses": {"300 K": [0.42, 0.41, 0.32, null], "600 K": [0.35, 0.35, 0.33, null], "900 K": [0.34, 0.34, 0.34, null]}, "highest_power_factor_over_relaxation_time_1e10_W_per_m_K2_s": {"300 K": 2.5, "600 K": 5.1, "900 K": 9.1}, "doping_at_that_power_factor_per_cm3": {"300 K": 3e+19, "600 K": 1e+20, "900 K": 3e+20}, "seebeck_coefficient_at_that_power_factor_microvolt_per_K": {"300 K": -104, "600 K": -79, "900 K": -71}, "gap_of_these_bands_eV": 0.06}, "structure": {"cell": {"a": 3.616, "b": 10.871, "c": 5.12}, "sites": [["Hg", "2a", 0, 0, 0], ["Cd", "4d", 0, 0.3329, 0.0072], ["O", "2b", 0, 0.5, 0.7689], ["O", "4d", 0, 0.1714, 0.7496]], "relaxed_in": "r²SCAN", "starting_structure": "a calculated one from the Alexandria database"}, "ground_state": {"method": "r²SCAN", "program": "dft", "energy_above_hull_meV_per_atom": 136, "magnetic_order": "none"}, "notes_on_the_results": {"notes": ["The undoped crystal's own electrons and holes change the coefficient by 10 μV/K or more up to 10¹⁹ per cm³ at 300 K, up to 10¹⁹ at 600 K and up to 10²⁰ at 900 K, and the second set's often at heavier doping and lower temperature too. Those values hang on the gap, and on giving electrons and holes the same relaxation time. r²SCAN usually makes a gap too narrow. HSE06 gives these bands a gap of 0.29 eV.", "The bands have a gap of 0.06 eV, against a gap or overlap of under 0.05 eV without spin–orbit coupling. A narrow gap or an overlap can change much with the method, and these results with it.", "Within 0.3 eV of their bottom, the conduction bands have minima at Γ (one valley).", "If the real crystal has a gap, even HSE06 may leave it too narrow or closed, since the structure was relaxed without one, which can move the bonds that set it.", "A null Seebeck coefficient at one doping is where the Fermi level would lie over 0.5 eV beyond the gap, which wasn't calculated.", "The highest power factor is sought among the dopings of 10¹⁷ to 10²¹ per cm³ that give the coefficient the carriers' own sign, and leave the Fermi level within 0.5 eV of the gap. At 600 and 900 K its coefficient is under 100 μV/K in size, so the carriers' own conduction of heat would leave a poor thermoelectric.", "The remaining notes are on the crystal's structure and ground state.", "Another structure of this formula, one from Alexandria in space group R-3m, lies 130 meV per atom below the crystal.", "The ground state's bands, in r²SCAN, touch or overlap only slightly, and that functional can close a real gap."]}, "run_times": {"this_property": ["r²SCAN+SOC single point with band energies, 3 runs (6 atoms, 540 k-points): from 20 s (bands at 42 k-points) to 28 s (bands at 167 k-points) on 16 vCPUs (AMD EPYC), summing to 70 s.", "BoltzTraP2, band interpolation and Boltzmann transport (6 atoms, 14 bands, 262 irreducible k-points): 11 s on 4 vCPUs (Intel Xeon).", "BoltzTraP2, band interpolation and search for valleys (6 atoms, 14 bands, 262 irreducible k-points): 5 s on 4 vCPUs (Intel Xeon).", "Together these used 20 vCPU-minutes."]}}